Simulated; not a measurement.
{"formula": "Zn5Al2S8", "space_group": "I-4m2", "property": "Seebeck coefficient against doping and temperature", "of": {"carriers": "holes"}, "method": {"name": "Boltzmann equation at a constant relaxation time, on HSE06's bands with spin–orbit coupling, as our own script fitted them to its levels and r²SCAN's", "program": "The DFT code and BoltzTraP2 26.3.1", "known_error": "In our only tests with gaps over 1 eV in r²SCAN, on three oxides and TiCoSb, whose gaps reach 2.2 eV, it fell short of all 14 measured coefficients, typically by a third."}, "notes": ["BoltzTraP2 interpolated the bands from 106 k-points that symmetry leaves distinct, and misses further points near the edges by about 2 meV.", "Each mass is that of one parabolic band with as many holes and the same conductivity or Seebeck coefficient.", "The values without an axis are for grains of all orientations side by side.", "While one sign of carrier conducts, the coefficient depends on how the relaxation time changes with energy, and not on its length. The second set of values has scattering in proportion to the density of states, which in doped crystals missed measurements by more, nearly always falling short, and sometimes had the wrong sign.", "Doping only moves the Fermi level in the static crystal's bands, which is crude at 10²¹ per cm³. Phonon drag and polarons are left out, and whether the crystal can be so doped or so heated isn't calculated.", "The remaining notes are on the crystal's structure and ground state.", "The gap in r²SCAN is typically 20 to 30% too narrow, by our tests."], "caution": "Some of these results are doubtful; see the notes after them.", "values": {"net_doping_per_cm3": [1e+18, 1e+19, 1e+20, 1e+21], "seebeck_coefficient_microvolt_per_K": {"300 K": [641, 445, 261, 113], "600 K": [752, 553, 357, 171], "900 K": [792, 594, 396, 200]}, "seebeck_coefficient_with_scattering_by_density_of_states_microvolt_per_K": {"300 K": [498, 305, 144, 55], "600 K": [657, 460, 270, 125], "900 K": [741, 543, 348, 177]}, "seebeck_coefficient_by_axis_microvolt_per_K": {"a": {"300 K": [633, 437, 254, 108], "600 K": [747, 548, 352, 169], "900 K": [792, 594, 396, 202]}, "c": {"300 K": [653, 457, 272, 119], "600 K": [758, 559, 362, 173], "900 K": [792, 594, 396, 198]}}, "conductivity_over_relaxation_time_1e18_per_ohm_m_s": {"300 K": [0.018, 0.18, 1.7, 15], "600 K": [0.015, 0.15, 1.5, 13], "900 K": [0.013, 0.13, 1.3, 12]}, "conductivity_over_relaxation_time_by_axis_1e18_per_ohm_m_s": {"a": {"300 K": [0.016, 0.16, 1.5, 13], "600 K": [0.012, 0.12, 1.2, 11], "900 K": [0.01, 0.1, 1.0, 9.7]}, "c": {"300 K": [0.022, 0.22, 2.2, 21], "600 K": [0.02, 0.2, 2.0, 18], "900 K": [0.017, 0.17, 1.7, 16]}}, "fermi_level_below_the_valence_band_top_eV": {"300 K": [-0.11, -0.05, 0.02, 0.11], "600 K": [-0.3, -0.18, -0.06, 0.08], "900 K": [-0.52, -0.34, -0.16, 0.04]}, "conductivity_mass_in_electron_masses": {"300 K": [1.6, 1.6, 1.6, 1.8], "600 K": [1.9, 1.9, 1.9, 2.1], "900 K": [2.2, 2.2, 2.2, 2.4]}, "seebeck_mass_in_electron_masses": {"300 K": [3.1, 3.2, 3.5, 4.2], "600 K": [3.7, 3.7, 3.7, 3.7], "900 K": [3.4, 3.4, 3.4, 3.2]}, "highest_power_factor_over_relaxation_time_1e10_W_per_m_K2_s": {"300 K": 20, "600 K": 39, "900 K": 48}, "doping_at_that_power_factor_per_cm3": {"300 K": 8e+20, "600 K": 1e+21, "900 K": 1e+21}, "seebeck_coefficient_at_that_power_factor_microvolt_per_K": {"300 K": 124, "600 K": 171, "900 K": 200}, "gap_of_these_bands_eV": 3.53}, "structure": {"cell": {"a": 7.563, "c": 10.525}, "sites": [["Zn", "2a", 0, 0, 0], ["Zn", "8h", 0.2377, 0.7377, 0.25], ["Al", "4f", 0, 0.5, 0.0085], ["S", "8i", 0.2446, 0, 0.6147], ["S", "8i", 0.2554, 0, 0.1247]], "relaxed_in": "r²SCAN", "starting_structure": "a calculated one, made by putting other elements into a structure from the Materials Project or the Crystallography Open Database and relaxing it with the learned potential PET-OMat"}, "ground_state": {"method": "r²SCAN", "program": "dft", "energy_above_hull_meV_per_atom": 28, "magnetic_order": "none"}, "notes_on_the_results": {"notes": ["The bands are r²SCAN's, corrected by a fit to HSE06's own levels at 35 k-points. Near the edges the fit misses a point that is left out of it by about 2 meV, on average.", "The bands have a gap of 3.53 eV, against a gap of 2.94 eV in r²SCAN with spin–orbit coupling.", "Within 0.3 eV of their top, the valence bands have maxima at Γ (one valley), at Γ (one valley, 0.03 eV lower) and at Γ (one valley, 0.10 eV lower).", "The highest power factor is sought among the dopings of 10¹⁷ to 10²¹ per cm³ that give the coefficient the carriers' own sign, and leave the Fermi level within 0.5 eV of the gap. At 600 and 900 K it is still rising at one of those limits."]}, "run_times": {"this_property": ["r²SCAN+SOC single point with band energies, 5 runs (15 atoms, 3×3×3 k-mesh): from 14 s (bands at 18 k-points) to 59 s (bands at 69 k-points) on 16 vCPUs (Intel Xeon), summing to 2.5 min.", "r²SCAN+SOC single point with band energies (15 atoms, 3×3×3 k-mesh, bands at 2 k-points): 24 s on 4 vCPUs (Intel Xeon).", "Gaussian-process model of a hybrid's correction to the bands, 3 runs: 1 to 2 s each on 4 vCPUs (Intel Xeon), summing to 4 s.", "HSE06+SOC single point with band energies, 2 runs (15 atoms, 16 k-points, light settings): 3.7 min (bands at 12 k-points) and 5.1 min (bands at 18 k-points) on 16 vCPUs (Intel Xeon).", "BoltzTraP2, band interpolation and Boltzmann transport (15 atoms, 30 bands, 106 irreducible k-points): 7 s on 4 vCPUs (Intel Xeon).", "BoltzTraP2, band interpolation and search for valleys (15 atoms, 30 bands, 106 irreducible k-points): 4 s on 4 vCPUs (Intel Xeon).", "Together these used 3.1 vCPU-hours."]}}